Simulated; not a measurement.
{"formula": "Sc3CoCu2", "space_group": "Cmmm", "property": "magnetic moments under pressure", "method": {"name": "r²SCAN, from cells of slightly less and more volume with the shape and atoms relaxed, at 0 K", "program": "dft", "known_error": "In our tests of r²SCAN on three strongly magnetic metals, the net moment's fall with pressure was within 12% of the measured one in two of them, but three times too small in YFe₂, and in 29 crystals whose d ln m/d ln V was 1 or more, another meta-GGA found no magnetic order in half, and typically differed by a factor of two in the rest."}, "notes": ["The remaining notes are on the crystal's structure and ground state.", "r²SCAN puts the magnetic metals Cr, Fe and Co too low in energy beside many of their compounds, so one that has been made can seem unstable, most of all where that element is among its competing phases.", "r²SCAN can give a metal moments that are too large, or that the real one lacks, and can choose the wrong order."], "structure": {"cell": {"a": 4.551, "b": 13.616, "c": 3.2}, "sites": [["Sc", "2a", 0, 0, 0], ["Sc", "4i", 0, 0.3382, 0], ["Co", "2c", 0.5, 0, 0.5], ["Cu", "4j", 0, 0.164, 0.5]], "relaxed_in": "r²SCAN", "starting_structure": "a calculated one from the Alexandria database"}, "values": {"log_moment_slope_with_log_volume": 1.9, "hydrostatic_bulk_modulus_GPa": 94.9}, "ground_state": {"method": "r²SCAN", "program": "dft", "energy_above_hull_meV_per_atom": 11, "magnetic_order": "antiferromagnetic"}, "notes_on_the_results": {"notes": ["With 2% less and more volume (steps of 0.02 in ln V), and the shape and atoms relaxed, in the same magnetic order, the pressure changes by +1.98 and −1.82 GPa, which is a bulk modulus of 94.9 GPa. Each 1% of volume changes a by 0.32%, b by 0.33% and c by 0.35%.", "The integral of the spin density's size, which is 0.40 μB per atom, changes by −3.89% when squeezed and by +3.70% when stretched, so d ln m/d ln V is 1.90.", "The remaining notes are on the crystal's structure and ground state.", "The crystal lies 11 meV per atom above another structure of this formula, one from OQMD in space group P4/mmm."]}, "run_times": {"this_property": ["r²SCAN relaxation in a fixed cell, 8 runs (12 atoms, 432 k-points, spin-polarised): from 12 s (1 step) to 78 s (4 steps) on 16 vCPUs, summing to 4.0 min."]}}